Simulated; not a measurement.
{"material": "A free film of non-polar orthorhombic (Pbcn) HfO2 with (110) faces, 6 layers of cations thick, at its crystal's own lattice, bare", "series": ["A free film of non-polar orthorhombic (Pbcn) HfO2 with (110) faces, at its crystal's own lattice, bare. What changes is the thickness.", "A free film of a compound in the phase non-polar orthorhombic (Pbcn) with (110) faces, 6 layers of cations thick, at its crystal's own lattice, bare. What changes is the compound."], "method": "Plane-wave PAW DFT in VASP 6.6.1, with static nuclei and a 600 eV cutoff, on a neutral periodic film of Hf24O48 with 14 Å of vacuum and a dipole correction. It was cut from the crystal's r²SCAN+rVV10 structure (indexed on a cell of 4.899, 5.708 and 5.204 Å at 90.0°, 90.0° and 90.0°), with a face of 5.204 × 7.523 Å at 90.0°. Energies are on a 2×1 k-mesh that is shifted off Γ. Levels are on a 2×2 one with Γ, which can miss a band's edge, and so are HSE06's energies, as differences from r²SCAN+rVV10's. One-shot HSE06 is HSE06's energy and levels on r²SCAN+rVV10's orbitals, without self-consistency. There is no vibrational energy, substrate or electrode. The learned potential PET-MAD, with an electrostatic term of ours, relaxed 393 arrangements of a face on 2 cuts of the crystal, with the inside held, and then 15 whole films. It also relaxed 5 starts made from the forms that like films take at another thickness or strain, in a smaller cell or in a like compound. With steps from PET-MAD, r²SCAN+rVV10 relaxed 2 structures, and this is the lowest that keeps the phase. The others ended +0.45 eV from it. No larger cell was searched, and no other phase unless this film or a like one fell into it. Every atom was free, with no symmetry. The other functionals' values are single points on that structure and on its crystal's. By our own marks, a film keeps its phase if at most a twentieth of its middle layers' bonds break, as few are new, and as vectors they lie within 0.35 Å of the crystal's on average. A bond that moves by over 1.2 Å counts as broken.", "known_errors": ["r²SCAN+rVV10's bare surface energies, as means over Wulff shapes, against 17 measured on oxides, nearly all by calorimetry on powders: 28% off on average (our mark is 25%), and 7 are too large in size; the changes between them are 79% off (mark 50%), and 37 of 49 go the right way. This missed our marks. The measurements disagree too: monoclinic ZrO2 has 3.45 J/m² by its heat of solution (Radha et al., 2009), and 1.93 by that of adsorbing water (Drazin and Castro, 2015).", "r²SCAN+rVV10's shifts of the outer atoms, against 18 from diffraction on TiO2, Al2O3, MgO and ZnO: 64% off on average (our mark is 40%), and 12 are too large in size; 16 of 18 have the right sign. This missed our marks.", "The crystals' ionisation energies in HSE06, one-shot or self-consistent, against 9 from photoemission on oxides and GaN: 7% off on average (our mark is 10%), and 3 are too large in size; the changes between them are 71% off (mark 50%), and 24 of 27 go the right way. This missed our marks.", "A search with twice the effort, from another seed, found a lower form, by over 0.02 J/m², in 0 of 40 bare films that keep their phase. The largest gain was 0.00 J/m², or 0% of their mean surface energy.", "The records give the forms so found, but a film with no such start may have missed as much.", "In PBEsol, Quantum ESPRESSO's energies for each area differ from VASP's by 1.1% on average, in 82 of our bare films.", "On average over the 348 of our bare HfO2 films that had both, one-shot HSE06 differs from self-consistent HSE06 by 0.3% in the energy for each area, +0.05 eV (+0.6%) in the ionisation energy and +0.13 eV (+2.5%) in the gap.", "Another code, our DFT code, with its own PAW files, puts the polar, antipolar and tetragonal crystals' r²SCAN+rVV10 energies over the monoclinic's within 2.1 meV per cation of VASP's, and within 3.5%."], "thickness_at_the_crystal's_density_nm": 2.23, "r²SCAN+rVV10_phase": "Of the 60 bonds that its middle has as cut, it has broken 0, and it has made 0 new. As vectors they lie 0.02 Å from the crystal's. The coordination there is 5.9. So it keeps its phase.", "energies": {"about": "The film's energy over that of its crystal, for the area of its two faces, so it's their mean.", "surface_energy_J_per_m2": {"r²SCAN+rVV10": 1.824, "r²SCAN": 1.615, "PBEsol": 1.472, "LDA": 1.624, "one-shot HSE06": 1.476, "spread_as_percent_of_the_main_value": 19}, "the_compound's_usual_phase": "monoclinic (P2₁/c)", "the_film's_energy_over_that_phase's_crystal_meV_per_cation": {"r²SCAN+rVV10": 491.7, "r²SCAN": 421.6, "PBEsol": 433.0, "LDA": 515.6, "one-shot HSE06": 366.0}, "its_own_crystal's_part_of_that_meV_per_cation": {"r²SCAN+rVV10": 120.4, "r²SCAN": 92.7, "PBEsol": 133.1, "LDA": 184.9, "one-shot HSE06": 65.4}}, "r²SCAN+rVV10_stress": {"about": "The film's stress beyond its crystal's, as the mean of its two faces. It's positive where a face would shrink, and x is along the cell's first axis.", "surface_stress_N_per_m": {"xx": -3.06, "yy": -0.55, "xy": -0.03}}, "levels_eV": {"the_top's_vacuum_over_the_bottom's": {"r²SCAN+rVV10": 0.0, "r²SCAN": 0.0, "PBEsol": 0.0, "LDA": 0.0}, "about_the_edges": "Against the vacuum beside each face. The film's own edges are its last filled and first empty levels, wherever in the film they lie. The crystal's edges are those of the bulk, placed by the mean potential at the middle layers' cations, so they leave out surface states and confinement.", "the_film's_own_edges": {"r²SCAN+rVV10": {"top": {"ionisation_energy": 6.78, "electron_affinity": 1.9}, "bottom": {"ionisation_energy": 6.79, "electron_affinity": 1.91}, "gap": 4.88}, "one-shot HSE06": {"top": {"ionisation_energy": 7.53, "electron_affinity": 1.5}, "bottom": {"ionisation_energy": 7.53, "electron_affinity": 1.51}, "gap": 6.03}}, "the_crystal's_edges": {"r²SCAN+rVV10": {"top": {"ionisation_energy": 7.05, "electron_affinity": 1.67}, "bottom": {"ionisation_energy": 7.06, "electron_affinity": 1.67}, "gap": 5.39}, "one-shot HSE06": {"top": {"ionisation_energy": 7.79, "electron_affinity": 1.2}, "bottom": {"ionisation_energy": 7.79, "electron_affinity": 1.2}, "gap": 6.59}}}, "r²SCAN+rVV10_structure": {"about": "Coordinations are Hoppe's effective ones, with their weighted bond lengths. An anion's charge is Bader's, with its hydrogens'. A face's anions are those down to 1.2 Å under its outer layer of cations.", "space_group_within_0.05_A": "P2_1/c", "its_cut_leaves_two_like_faces": true, "the_crystal": {"coordination": 5.9, "bond_A": 2.081, "bader_charge_e": 2.67, "anions": ["8 O on 3 cations at 2.09 Å, -1.33 e"]}, "layers_of_cations_from_the_top": {"coordination": [5.3, 5.9, 5.9, 5.9, 5.9, 5.3], "bond_A": [2.054, 2.079, 2.08, 2.08, 2.079, 2.054], "bader_charge_e": [2.61, 2.67, 2.67, 2.67, 2.67, 2.61]}, "spacings_between_them_A": [3.7, 3.705, 3.711, 3.705, 3.7], "their_changes_from_the_crystal's_percent": [-0.5, -0.3, -0.2, -0.4, -0.5], "each_face's_anions_and_any_foreign_ones_inside": {"top": ["2 O on 2 cations at 1.99 Å, -1.25 e", "4 O on 3 cations at 2.08 Å, -1.34 e"], "bottom": ["2 O on 2 cations at 1.99 Å, -1.25 e", "4 O on 3 cations at 2.08 Å, -1.34 e"]}, "cell_A": [[5.204, 0.0, 0.0], [0.0, 7.523, 0.0], [0.0, 0.0, 34.9]], "fractional_positions": {"O": "0.5490 0.7770 0.7994; 0.9452 0.2777 0.7993; 0.0684 0.8903 0.7821; 0.4251 0.3903 0.7820; 0.5767 0.0836 0.7527; 0.9173 0.5836 0.7526; 0.4173 0.6943 0.7297; 0.0762 0.1941 0.7297; 0.9135 0.8472 0.6954; 0.5801 0.3470 0.6954; 0.0774 0.4700 0.6724; 0.4159 0.9700 0.6724; 0.5704 0.6577 0.6464; 0.9232 0.1577 0.6464; 0.0695 0.7788 0.6240; 0.4238 0.2790 0.6240; 0.9198 0.4266 0.5886; 0.5739 0.9265 0.5886; 0.4190 0.5478 0.5659; 0.0745 0.0478 0.5659; 0.5735 0.2352 0.5403; 0.9202 0.7352 0.5402; 0.4200 0.8563 0.5179; 0.0734 0.3562 0.5179; 0.5734 0.5033 0.4821; 0.9200 0.0036 0.4821; 0.0731 0.6245 0.4598; 0.4198 0.1245 0.4597; 0.5744 0.8120 0.4341; 0.9188 0.3119 0.4341; 0.0735 0.9332 0.4114; 0.4192 0.4334 0.4114; 0.5690 0.0807 0.3760; 0.9233 0.5810 0.3760; 0.0696 0.2022 0.3536; 0.4223 0.7021 0.3536; 0.5770 0.3899 0.3276; 0.9153 0.8899 0.3276; 0.4125 0.0132 0.3046; 0.0793 0.5127 0.3046; 0.9162 0.1661 0.2704; 0.5753 0.6658 0.2703; 0.0751 0.7766 0.2474; 0.4156 0.2766 0.2472; 0.5671 0.9699 0.2180; 0.9239 0.4699 0.2179; 0.0469 0.0823 0.2007; 0.4434 0.5835 0.2006", "Hf": "0.2641 0.6370 0.7801; 0.2295 0.1370 0.7801; 0.7504 0.3397 0.7505; 0.7431 0.8395 0.7505; 0.2555 0.2141 0.6773; 0.2380 0.7140 0.6773; 0.7455 0.9184 0.6414; 0.7480 0.4183 0.6414; 0.2480 0.7888 0.5720; 0.2456 0.2887 0.5719; 0.7469 0.4947 0.5344; 0.7465 0.9946 0.5344; 0.2464 0.8650 0.4656; 0.2468 0.3651 0.4656; 0.7477 0.0711 0.4281; 0.7452 0.5710 0.4281; 0.2449 0.9415 0.3586; 0.2474 0.4415 0.3586; 0.7372 0.1458 0.3228; 0.7548 0.6459 0.3227; 0.2419 0.0206 0.2495; 0.2494 0.5208 0.2494; 0.7628 0.2233 0.2199; 0.7284 0.7234 0.2199"}}, "run_times": ["a crystal's r²SCAN+rVV10 relaxation in VASP, with steps from PET-MAD, 2 runs (12 atoms): 415 to 473 s each on 16 vCPUs (AMD EPYC).", "a search of the faces with the learned potential PET-MAD, 3 runs (72 atoms): 142 to 281 s each on 16 vCPUs (AMD EPYC, Intel Xeon).", "a film's r²SCAN+rVV10 relaxation in VASP, with steps from PET-MAD, 2 runs (72 atoms): 631 to 815 s each on 16 vCPUs (AMD EPYC).", "relaxations with the learned potential PET-MAD, 3 runs (72 atoms): 36 to 71 s each on 8 vCPUs (AMD EPYC, Intel Xeon).", "a film's single points in VASP, in r²SCAN+rVV10, r²SCAN, PBEsol and the LDA, with Bader's charges by critic2 (72 atoms): 1,376 s on 16 vCPUs (AMD EPYC).", "a film's one-shot HSE06 single point in VASP, after one in r²SCAN+rVV10 (72 atoms): 1,156 s on 32 vCPUs (AMD EPYC).", "a crystal's single points in VASP, in r²SCAN+rVV10, r²SCAN, PBEsol and the LDA, with Bader's charges by critic2 (12 atoms): 213 s on 8 vCPUs (AMD EPYC).", "a crystal's one-shot HSE06 single point in VASP, after one in r²SCAN+rVV10, 3 runs (12 atoms): 135 to 192 s each on 8 vCPUs (AMD EPYC).", "a crystal's single points in VASP, in r²SCAN+rVV10, r²SCAN, PBEsol and the LDA, with Bader's charges by critic2, 2 runs (12 atoms): 176 to 228 s each on 16 vCPUs (AMD EPYC)."]}